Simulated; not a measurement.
{"formula": "RbTmMo2O8", "space_group": "C2/c", "property": "effective masses", "method": {"name": "r²SCAN without spin–orbit coupling or phonons, as the bare bands' conductivity masses, averaged over each edge's carriers at 300 K", "program": "Our DFT code and BoltzTraP2 26.3.1"}, "notes": ["A carrier's mass is the harmonic mean over directions.", "The distance to the next band is the least at one k-point, among the states within 0.1 eV of the edge.", "Real 4f levels, which are left out, can lie within the gap, and then take the place of a band edge.", "Coordinates of k are in the reciprocal axes of the conventional cell.", "The remaining notes are on the crystal's structure and ground state.", "Tm is calculated as trivalent, with its 4f electrons held in the core, so their moment and levels are left out. Its PAW file is pslibrary's, regenerated with an added f projector that was set by agreement with VASP.", "Tm's empty 4f level may really lie below the conduction band, and narrow the gap.", "The gap in r²SCAN is usually too narrow, unless a real 4f level lies inside it."], "caution": "Some of these results are doubtful; see the notes after them.", "structure": {"cell": {"a": 10.577, "b": 10.238, "c": 7.647, "beta": 130.84}, "sites": [["Rb", "4e", 0, 0.1936, 0.25], ["Tm", "4e", 0, 0.77, 0.25], ["Mo", "8f", 0.1962, 0.5013, 0.7376], ["O", "8f", 0.0246, 0.3911, 0.9682], ["O", "8f", 0.1271, 0.0787, 0.6979], ["O", "8f", 0.1889, 0.4215, 0.4344], ["O", "8f", 0.2269, 0.1579, 0.1242]], "relaxed_in": "r²SCAN", "starting_structure": "a calculated one from the Materials Project"}, "values": {"electron_mass_mₑ": 4.6, "electron_masses_by_direction_mₑ": {"at 2° from [10−1]": 3.0, "at 21° from [101]": 4.3, "along b": 11}, "electron_density_of_states_mass_mₑ": 5.0, "effective_density_of_conduction_states_at_300_K_per_cm3": 2.8e+20, "conduction_bottom_at": "Γ", "distance_to_the_next_conduction_band_eV": 0.13, "hole_mass_mₑ": 4.6, "hole_masses_by_direction_mₑ": {"at 19° from [101]": 2.5, "at 5° from [10−1]": 4.3, "along b": 38}, "hole_density_of_states_mass_mₑ": 7.2, "effective_density_of_valence_states_at_300_K_per_cm3": 4.8e+20, "valence_top_at": "near k = (0, 0.39, 0)", "distance_to_the_next_valence_band_eV": 0.06}, "ground_state": {"method": "r²SCAN", "program": "our DFT code", "energy_above_hull_meV_per_atom": 0, "magnetic_order_without_4f_moments": "none"}, "notes_on_the_results": {"on_the_method": {"known_error": "We have no test on bands as narrow as its electrons' and holes', whose masses depend strongly on the functional, and whose real carriers often hop as small polarons."}}, "run_times": {"this_property": ["Our DFT code, r²SCAN single point with band energies, 5 runs (24 atoms, 3×3×3 k-mesh): from 8 s (bands at 169 k-points) to 70 s (bands at 288 k-points) on 16 vCPUs, summing to 2.5 min.", "Our DFT code, r²SCAN single point with band energies (24 atoms, 3×3×3 k-mesh, bands at 1 k-point): 15 s on 4 vCPUs (Intel Xeon).", "BoltzTraP2, band interpolation and Boltzmann transport (24 atoms, 13 bands, 480 irreducible k-points): 10 s on 4 vCPUs (Intel Xeon).", "Together these used 42 vCPU-minutes."]}}